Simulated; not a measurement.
{"material": "amorphous SiO₂/largely crystalline HfO₂ with an oxide layer of W, at 3.6×10¹⁴ cations/cm²", "family": "thinner and thicker dipole layers between amorphous silica and largely crystalline hafnia", "design": {"dopant": "W", "codopant": null, "share": 50, "cations": 4}, "added_cations_1e14_per_cm2": {"W": 3.63}, "method": "Learned potentials made this structure. NEP89 quenched the two films, and PET-MAD relaxed them, and then, with every mass set to 25 u, melted the middle of the stack at 5000 K, held it at 3200 K for 4.5 ps, cooled it to 1400 K in 9 ps and then to 100 K, and relaxed it. r²SCAN at 500 eV (PAW, Γ point, dipole correction) then relaxed it for up to 12 steps, towards 0.12 eV/Å. Atoms tagged 0 stayed where the potentials put them, and those tagged 2 moved as one body. The undoped stacks' and crystalline oxides' values were calculated beforehand in the DFT code, with the same PAW files. A threshold shift is the vacuum step of a blank, which is the same stack with a layer of HfO₂, less this stack's. The blank's layer has as many cations as this one. What HSE06 adds to the blank is taken from a blank with eight. No cell was tested for whether bonds still join the silica to the hafnia.", "check_against_measurements": "At this dose the method failed its check. With La, Al and Y, mean shifts from the blank were 0.165 V off, where predicting no shift gives 0.166, though the three came out in the measured order. From the stack with no layer, which wasn't the check's zero, they were 0.05 V off. The measured values were interpolated or scaled from other doses, and the other elements and quantities are unchecked at this one. No measured shift was compared for W.", "limits": "There is no silicon channel, gate metal or fixed charge, and the layer was put at the interface by hand. The potentials have no explicit long-range electrostatics. PET-MAD's energies favour large dipoles more than r²SCAN's do, so it probably exaggerates differences between layers. The slab's free faces can set its gap. The melt's height is fixed by an assumed volume for each oxide, which the added thickness mostly repeats.", "note": "This is one small glass. Its step scatters from glass to glass by 0.6 to 1.2 V, depending on the layer, so only the mean of many is a prediction. A state's shares are as the DFT code divides it among the atoms, and another division would give other shares.", "zero_of_the_shifts": "The blank only adds HfO₂ to HfO₂, which should shift nothing, yet its vacuum step lies 0.21 ± 0.05 V from that of the stack with no layer, for an unknown cause. So the zero of these shifts is unsure by about that much, and those from the blank were mostly more negative than the measured ones. This layer's mean shift is negative from the blank and positive from the stack with no layer, so the calculation doesn't show which way it moves a threshold.", "threshold_shift_of_all_cells_V": {"mean": -0.189, "standard_error": 0.075, "cells": 126, "mean_from_the_stack_with_no_layer": 0.023}, "r2SCAN": {"vacuum_step_hafnia_less_silica_eV": -2.071, "slab_gap_eV": 3.293, "highest_filled_state_shares": {"O": 0.97, "Si": 0.0, "Hf": 0.01, "W": 0.02}, "lowest_empty_state_shares": {"O": 0.38, "Si": 0.01, "Hf": 0.05, "W": 0.56}, "threshold_shift_V": 0.675, "largest_force_left_eV_per_angstrom": 0.062, "dopants": {"W": {"effective_coordination_number": 4.01, "oxygen_bond_angstrom": 1.831, "share_of_its_oxygens_on_Si": 0.06, "share_of_its_oxygens_on_Hf": 0.71}}, "Si_O_Si_bridges": 47, "oxygens_on_one_Si": 2, "O_O_bonds": 0}, "structure_from_the_learned_potentials": {"cell_angstrom": [10.5, 10.5, 29.0], "elements": "O Si Si Si O O O Si O O O Si Si O Si O Si Si Si O Si O O Si O O O Si Si O O O O O Si O O Si O O Si O O O O Si O O Si O O O O Si O Si O O O Si Si O O Si O O O O O O O O O O O O O O O Hf O O O Hf O O O Hf O O Hf O Hf O O O O Hf O O O Hf O O Hf O O Hf Hf Hf O O O Hf O Hf O O O O O Hf Hf Hf Hf O O O Hf Hf O O Hf O O O Hf Hf Hf O Hf O O O W O O O O O W O O O W O O O W O", "tags": "0011110000011011100100011010011000111010011111001101010011111000110111101221211111121212122121112112222112212112212122121212211112221222112122211111111111111111", "positions_angstrom": [[3.377, 3.662, 6.04], [4.443, 4.417, 7.024], [7.197, 6.616, 9.186], [3.316, 1.698, 13.586], [7.787, 7.078, 12.312], [1.607, 7.082, 12.539], [4.053, 10.207, 8.489], [3.452, 9.07, 7.486], [10.32, 10.194, 5.854], [0.429, 7.787, 7.137], [9.6, 4.135, 7.352], [3.594, 9.569, 12.196], [4.824, 0.382, 9.727], [0.727, 4.237, 5.396], [4.611, 4.434, 12.73], [4.169, 1.826, 9.996], [0.987, 8.207, 11.525], [1.226, 7.245, 8.486], [0.24, 4.218, 8.47], [3.533, 5.487, 13.351], [5.361, 7.169, 6.968], [0.87, 9.965, 8.309], [9.397, 2.346, 5.363], [8.422, 8.263, 11.389], [0.767, 1.225, 10.182], [4.699, 8.564, 6.582], [8.196, 1.964, 10.946], [9.644, 3.925, 5.765], [10.428, 0.563, 8.984], [2.018, 9.473, 11.732], [9.042, 10.45, 9.511], [4.219, 6.012, 6.901], [7.773, 5.666, 7.996], [6.551, 6.678, 5.976], [1.27, 2.341, 11.25], [4.428, 4.188, 11.152], [9.879, 3.79, 9.768], [0.819, 9.331, 6.809], [2.809, 1.887, 15.089], [2.749, 7.837, 8.324], [1.814, 3.294, 6.243], [8.263, 7.669, 9.844], [2.24, 1.825, 12.404], [3.876, 0.187, 13.354], [4.359, 3.008, 13.51], [3.009, 7.013, 13.36], [6.019, 4.172, 6.632], [0.948, 5.666, 8.582], [7.807, 0.457, 10.43], [6.43, 0.551, 9.57], [9.992, 1.498, 7.73], [9.946, 8.537, 11.892], [1.41, 1.772, 5.833], [3.702, 3.367, 9.974], [2.364, 9.515, 6.358], [7.235, 5.285, 6.486], [4.028, 8.077, 12.672], [2.119, 3.434, 10.38], [0.861, 7.737, 9.988], [9.163, 3.274, 11.152], [7.234, 5.598, 11.918], [4.112, 3.984, 8.549], [5.928, 7.349, 8.496], [10.37, 1.303, 6.149], [6.66, 5.695, 10.397], [10.469, 2.889, 12.021], [1.483, 3.366, 7.841], [7.666, 9.718, 11.497], [4.565, 9.922, 10.98], [8.392, 4.472, 11.878], [6.065, 5.105, 12.917], [8.346, 4.826, 5.37], [0.298, 9.531, 18.474], [3.402, 5.276, 21.82], [10.401, 0.025, 21.816], [8.856, 1.384, 19.949], [6.901, 7.803, 21.629], [4.876, 1.352, 19.874], [5.22, 3.881, 19.688], [5.047, 0.461, 18.008], [1.626, 3.956, 19.695], [1.679, 1.354, 19.886], [5.913, 9.203, 18.548], [10.402, 3.802, 23.205], [3.371, 9.687, 18.194], [8.65, 2.508, 23.576], [8.617, 6.591, 19.931], [1.652, 1.138, 22.099], [3.224, 1.93, 17.8], [5.151, 7.76, 23.585], [3.402, 3.8, 23.202], [7.831, 9.454, 16.732], [5.154, 1.138, 22.099], [6.939, 4.155, 17.987], [1.382, 6.628, 19.923], [7.157, 6.855, 17.726], [3.4, 2.549, 21.616], [8.781, 0.254, 18.135], [5.422, 6.532, 19.853], [1.656, 4.948, 23.636], [3.402, 0.022, 21.813], [8.652, 6.394, 22.116], [1.651, 2.508, 23.57], [8.552, 9.15, 19.449], [1.528, 5.472, 18.253], [8.652, 10.205, 23.633], [10.403, 5.278, 21.824], [6.919, 7.928, 19.595], [10.401, 9.058, 23.212], [1.679, 0.35, 17.995], [1.806, 4.366, 16.201], [5.152, 2.507, 23.571], [10.394, 2.553, 21.618], [8.7, 5.302, 18.166], [5.152, 4.947, 23.635], [10.29, 7.89, 19.488], [10.393, 7.805, 21.63], [8.649, 7.762, 23.591], [0.012, 5.282, 14.31], [6.9, 2.551, 21.617], [7.083, 2.894, 14.313], [8.651, 1.141, 22.102], [6.965, 2.768, 19.577], [5.154, 6.39, 22.113], [6.903, 3.8, 23.204], [3.467, 4.613, 18.057], [10.457, 1.491, 17.847], [6.932, 1.071, 18.519], [3.643, 3.283, 16.234], [3.402, 9.056, 23.208], [6.904, 5.276, 21.821], [1.653, 10.203, 23.63], [10.45, 2.74, 19.486], [5.151, 10.203, 23.631], [1.649, 7.762, 23.583], [8.654, 4.949, 23.637], [5.319, 5.456, 18.128], [3.422, 2.958, 19.606], [6.902, 9.056, 23.211], [10.417, 4.178, 17.83], [1.652, 6.391, 22.113], [6.903, 0.023, 21.816], [3.4, 7.801, 21.628], [2.295, 7.252, 17.461], [10.461, 4.144, 15.578], [8.556, 4.496, 16.135], [5.442, 1.986, 16.543], [4.788, 7.214, 17.031], [4.944, 9.499, 16.142], [10.422, 2.604, 14.874], [6.422, 8.299, 16.474], [8.135, 1.856, 16.591], [6.733, 7.604, 14.968], [2.957, 7.587, 14.898], [3.188, 8.462, 16.533], [5.322, 4.434, 16.111], [1.961, 9.748, 16.184], [10.232, 6.661, 17.876], [7.006, 3.096, 15.992], [8.719, 3.904, 19.679]]}, "structure_after_r2SCAN": {"cell_angstrom": [10.5, 10.5, 29.0], "elements": "O Si Si Si O O O Si O O O Si Si O Si O Si Si Si O Si O O Si O O O Si Si O O O O O Si O O Si O O Si O O O O Si O O Si O O O O Si O Si O O O Si Si O O Si O O O O O O O O O O O O O O O Hf O O O Hf O O O Hf O O Hf O Hf O O O O Hf O O O Hf O O Hf O O Hf Hf Hf O O O Hf O Hf O O O O O Hf Hf Hf Hf O O O Hf Hf O O Hf O O O Hf Hf Hf O Hf O O O W O O O O O W O O O W O O O W O", "tags": "0011110000011011100100011010011000111010011111001101010011111000110111101221211111121212122121112112222112212112212122121212211112221222112122211111111111111111", "positions_angstrom": [[3.377, 3.662, 6.04], [4.443, 4.417, 7.024], [7.182, 6.595, 9.192], [3.345, 1.601, 13.477], [7.699, 7.04, 12.344], [1.556, 6.912, 12.557], [4.053, 10.207, 8.489], [3.452, 9.07, 7.486], [10.32, 10.194, 5.854], [0.429, 7.787, 7.137], [9.6, 4.135, 7.352], [3.562, 9.433, 12.261], [4.793, 0.308, 9.788], [0.727, 4.237, 5.396], [4.619, 4.325, 12.67], [4.186, 1.785, 10.05], [0.963, 8.081, 11.562], [1.226, 7.245, 8.486], [0.24, 4.218, 8.47], [3.538, 5.34, 13.34], [5.361, 7.169, 6.968], [0.87, 9.965, 8.309], [9.397, 2.346, 5.363], [8.396, 8.205, 11.427], [0.766, 1.209, 10.174], [4.699, 8.564, 6.582], [8.213, 1.938, 10.976], [9.644, 3.925, 5.765], [10.428, 0.563, 8.984], [1.985, 9.333, 11.822], [9.041, 10.446, 9.518], [4.219, 6.012, 6.901], [7.773, 5.666, 7.996], [6.551, 6.678, 5.976], [1.28, 2.302, 11.243], [4.448, 4.236, 11.077], [9.899, 3.756, 9.771], [0.819, 9.331, 6.809], [2.733, 1.76, 14.955], [2.749, 7.837, 8.324], [1.814, 3.294, 6.243], [8.235, 7.644, 9.877], [2.212, 1.654, 12.352], [3.907, 0.086, 13.355], [4.383, 2.834, 13.259], [2.921, 6.82, 13.438], [6.019, 4.172, 6.632], [0.948, 5.666, 8.582], [7.82, 0.423, 10.47], [6.405, 0.471, 9.672], [9.992, 1.498, 7.73], [9.925, 8.39, 11.942], [1.41, 1.772, 5.833], [3.722, 3.334, 9.965], [2.364, 9.515, 6.358], [7.235, 5.285, 6.486], [3.93, 7.979, 12.905], [2.145, 3.396, 10.402], [0.864, 7.708, 10.0], [9.189, 3.248, 11.158], [7.224, 5.535, 11.917], [4.112, 3.984, 8.549], [5.928, 7.349, 8.496], [10.37, 1.303, 6.149], [6.665, 5.652, 10.395], [10.492, 2.864, 12.037], [1.483, 3.366, 7.841], [7.715, 9.693, 11.551], [4.477, 9.768, 10.983], [8.438, 4.466, 11.873], [6.096, 4.936, 12.91], [8.346, 4.826, 5.37], [-0.266, 8.606, 18.919], [2.794, 4.35, 22.232], [9.793, -0.9, 22.229], [8.258, 0.468, 20.368], [6.293, 6.878, 22.042], [4.24, 0.431, 20.279], [4.597, 2.966, 20.099], [4.452, -0.438, 18.411], [1.012, 3.055, 20.085], [1.085, 0.447, 20.307], [5.32, 8.318, 18.98], [9.794, 2.876, 23.618], [2.774, 8.748, 18.565], [8.042, 1.583, 23.989], [8.008, 5.679, 20.355], [1.044, 0.213, 22.512], [2.58, 1.024, 18.161], [4.543, 6.835, 23.997], [2.794, 2.875, 23.614], [7.255, 8.556, 17.156], [4.546, 0.212, 22.512], [6.331, 3.292, 18.438], [0.818, 5.756, 20.294], [6.536, 5.979, 18.148], [2.792, 1.624, 22.028], [8.171, -0.647, 18.567], [4.824, 5.64, 20.287], [1.048, 4.023, 24.048], [2.794, -0.903, 22.226], [8.044, 5.468, 22.529], [1.043, 1.582, 23.982], [7.961, 8.242, 19.863], [0.92, 4.597, 18.63], [8.044, 9.279, 24.046], [9.795, 4.352, 22.236], [6.323, 7.037, 20.013], [9.793, 8.132, 23.624], [1.08, -0.565, 18.426], [1.179, 3.462, 16.667], [4.544, 1.582, 23.984], [9.786, 1.628, 22.031], [8.092, 4.407, 18.607], [4.544, 4.022, 24.047], [9.688, 6.98, 19.911], [9.785, 6.879, 22.043], [8.041, 6.836, 24.004], [-0.569, 4.521, 14.803], [6.292, 1.626, 22.029], [6.447, 2.007, 14.772], [8.043, 0.216, 22.514], [6.343, 1.877, 19.991], [4.546, 5.464, 22.525], [6.295, 2.875, 23.617], [2.864, 3.792, 18.502], [9.857, 0.579, 18.263], [6.327, 0.164, 18.957], [3.094, 2.484, 16.683], [2.794, 8.131, 23.621], [6.296, 4.351, 22.234], [1.045, 9.278, 24.043], [9.845, 1.837, 19.899], [4.543, 9.278, 24.044], [1.041, 6.836, 23.996], [8.046, 4.024, 24.05], [4.71, 4.618, 18.559], [2.8, 2.046, 20.015], [6.294, 8.13, 23.623], [9.792, 3.286, 18.251], [1.044, 5.465, 22.526], [6.295, -0.902, 22.229], [2.792, 6.876, 22.04], [1.624, 6.343, 17.549], [9.86, 3.303, 15.986], [7.944, 3.633, 16.556], [4.848, 1.18, 17.046], [4.16, 6.394, 17.45], [4.416, 8.705, 16.562], [9.836, 1.82, 15.16], [5.828, 7.442, 16.889], [7.532, 0.991, 17.037], [6.113, 6.731, 15.382], [2.666, 7.104, 15.059], [2.601, 7.638, 16.841], [4.746, 3.62, 16.56], [1.388, 8.972, 16.56], [9.612, 5.772, 18.296], [6.423, 2.248, 16.441], [8.111, 2.988, 20.11]]}, "run_times": ["melt and quench of 2 cells with the learned potential PET-MAD, 64 runs (160 atoms): 2,167 to 4,503 s each on 4 vCPUs (AMD EPYC, Intel Xeon).", "r²SCAN relaxation, 128 runs (160 atoms): 120 to 863 s each on 16 vCPUs (AMD EPYC, Intel Xeon).", "HSE06 single point, 4 runs (160 atoms): 440 to 1,287 s each on 16 vCPUs (AMD EPYC, Intel Xeon)."]}